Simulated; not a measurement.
{"formula": "Tm6Ni2Ga", "space_group": "Immm", "property": "surface energy and work function", "of": {"face": "(1 0 1)", "termination": "half a plane of Ga, with TmNi at 0.85 Å beneath it as cut"}, "method": {"name": "r²SCAN on a slab", "program": "our DFT code", "known_error": "In our r²SCAN tests, work functions were 0.2 eV too low on average and up to 0.7 (37 faces of 16 crystals), and five elements' mean surface energies within 21% of measurement; compounds' are untested."}, "notes": ["The slab has no spin, so any moment that Ni would take up at the face is left out.", "The surface stress is rough: in our test on one face of a metal, it went from 0.8 to 1.9 N/m with the mesh and the thickness.", "The cut leaves half of one plane on each side, and a face that ends in a whole plane can have very different values.", "The cut breaks 19.2 Tm–Tm (3.43 to 3.60 Å), 9.6 Tm–Ga (3.16 to 3.59 Å), 6.4 Tm–Ni (2.85 Å) and 1.6 Ni–Ni (2.37 Å) bonds per nm², for the two new faces together.", "The slab is bare and stoichiometric. A learned potential (PET-OMat) chose its cut and starting positions, from which r²SCAN relaxed it. A reconstruction may have been missed, and no other thickness was tried.", "The remaining notes are on the crystal's structure and ground state.", "Tm is calculated as trivalent, with its 4f electrons held in the core, so their moment and levels are left out. Its PAW file is pslibrary's, regenerated with an added f projector that was set by agreement with VASP."], "values": {"surface_energy_J_per_m2": 1.25, "work_function_eV": 3.65, "tensile_surface_stress_averaged_over_directions_N_per_m": 0.4, "outer_atoms_move_out_from_slab_middle_A": {"Ga": -0.47}}, "structure": {"cell": {"a": 9.12, "b": 9.38, "c": 9.688}, "sites": [["Tm", "8l", 0, 0.3026, 0.2354], ["Tm", "8m", 0.1943, 0, 0.1726], ["Tm", "8n", 0.2837, 0.3202, 0], ["Ni", "4g", 0, 0.151, 0], ["Ni", "4i", 0, 0, 0.3778], ["Ga", "2b", 0, 0.5, 0.5], ["Ga", "2d", 0.5, 0, 0.5]], "relaxed_in": "r²SCAN", "starting_structure": "a calculated one from the Materials Project", "slab": {"atoms": 72, "thickness_A": 13.3, "surface_cell": {"a": 8.14, "b": 15.56, "gamma": 80.1}}}, "ground_state": {"method": "r²SCAN", "program": "our DFT code", "energy_above_hull_meV_per_atom": 0, "magnetic_order_without_4f_moments": "none"}, "notes_on_the_results": {"notes": ["Another cut of this face gives 1.27 J/m², as the mean of its two sides."]}, "run_times": {"this_property": ["The learned potential PET-OMat, first guess at the structure, which DFT may not use (18 atoms): 11 s on 4 vCPUs (AMD EPYC).", "The learned potential PET-OMat, screening and relaxations of candidate slabs, 3 runs (at most 112 atoms): from 82 s (1 face) to 5.3 min (13 faces) on 16 vCPUs (AMD EPYC), summing to 8.1 min.", "Our DFT code, r²SCAN relaxation in a fixed cell, 5 runs (cell with vacuum): from 70 s (54 atoms, 16 k-points, 6 steps) to 10 min (72 atoms, 15 k-points, 6 steps) on 16 vCPUs, summing to 18 min.", "Our DFT code, r²SCAN single point, 10 runs: from 71 s (54 atoms, 36 k-points, cell with vacuum) to 8.7 min (72 atoms, 28 k-points, cell with vacuum) on 16 vCPUs, summing to 40 min.", "Together these used 18 vCPU-hours.", "These runs were for 5 cuts of its faces together."]}}